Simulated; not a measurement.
{"formula": "WMo2S6", "space_group": "P-6m2", "property": "effective masses", "method": {"name": "r²SCAN+rVV10 without spin–orbit coupling or phonons, as the bare bands' conductivity masses, averaged over each edge's carriers at 300 K", "program": "The DFT code and BoltzTraP2 26.3.1", "known_error": "In our tests against HSE06 with spin–orbit coupling, r²SCAN's mean masses were 8% off for the electrons of 12 semiconductors and 13% off for the holes of nine, which were mostly too light."}, "notes": ["A carrier's mass is the harmonic mean over directions.", "The distance to the next band is the least at one k-point, among the states within 0.1 eV of the edge.", "Spin–orbit coupling on its heavy atoms can change the masses markedly."], "caution": "The crystal's structure or ground state is in some doubt; see the notes after the results.", "values": {"electron_mass_mₑ": 0.72, "electron_masses_by_direction_mₑ": {"in the ab plane": 0.5, "along c": 5.4}, "electron_density_of_states_mass_mₑ": 2.7, "effective_density_of_conduction_states_at_300_K_per_cm3": 1.1e+20, "conduction_bottom_at": "K", "distance_to_the_next_conduction_band_eV": 0.0, "hole_mass_mₑ": 0.98, "hole_masses_by_direction_mₑ": {"in the ab plane": 0.75, "along c": 2.6}, "hole_density_of_states_mass_mₑ": 0.92, "effective_density_of_valence_states_at_300_K_per_cm3": 2.2e+19, "valence_top_at": "A", "distance_to_the_next_valence_band_eV": 0.25}, "structure": {"cell": {"a": 3.171, "c": 19.269}, "sites": [["W", "1a", 0, 0, 0], ["Mo", "2h", "1/3", "2/3", 0.3234], ["S", "2g", 0, 0, 0.2427], ["S", "2g", 0, 0, 0.4042], ["S", "2h", "1/3", "2/3", 0.0811]], "relaxed_in": "r²SCAN+rVV10", "starting_structure": "a calculated one from the Alexandria database"}, "ground_state": {"method": "r²SCAN+rVV10", "program": "dft", "energy_above_hull_meV_per_atom": 8, "magnetic_order": "none"}, "notes_on_the_results": {"notes": ["Two bands meet at the conduction bottom.", "The remaining notes are on the crystal's structure and ground state.", "At its size, the gap in r²SCAN+rVV10 is typically 20 to 40% too narrow, by our tests, and can be under half the real one."]}, "run_times": {"this_property": ["r²SCAN+rVV10 single point with band energies, 4 runs (9 atoms, 98 k-points): from 9 s (bands at 42 k-points) to 12 s (bands at 5 k-points) on 4 vCPUs (AMD EPYC), summing to 42 s.", "r²SCAN+rVV10 single point with band energies, 3 runs (9 atoms, 98 k-points): from 14 s to 16 s (both of those: bands at 320 k-points) on 16 vCPUs (AMD EPYC), summing to 46 s.", "BoltzTraP2, band interpolation and Boltzmann transport (9 atoms, 5 bands, 236 irreducible k-points): 39 s on 4 vCPUs (Intel Xeon).", "Together these used 18 vCPU-minutes."]}}